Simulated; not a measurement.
{"formula": "CoSI", "space_group": "C2/m", "property": "refractive index and optical absorption", "method": {"name": "r²SCAN+rVV10 by independent particles, moved to HSE06's gap, without excitons, local fields, phonons or spin–orbit coupling", "program": "dft"}, "notes": ["The onsets share the error of HSE06's gap. In our tests on eight compounds of Cr, Fe, Co or Ni without moments, HSE06's gap was always wider than the measured one, by 0.5 to 2.3 eV, about as much as it lay above plain r²SCAN's.", "Coordinates of k are in the reciprocal axes of the conventional cell."], "caution": "Some of these results are doubtful; see the notes after them.", "values": {"refractive_index_at_long_wavelengths": 3.25, "electronic_permittivity": 10.5, "refractive_index_at_589_nm": 4.42, "refractive_index_at_589_nm_by_polarisation": {"perpendicular to the bc plane": 3.6, "along c": 4.31, "along b": 5.27}, "birefringence_at_long_wavelengths": 0.771, "birefringence_at_589_nm": 1.676, "abbe_number": null, "onset_of_direct_absorption_at_1_per_μm_eV": 1.7, "onset_above_band_gap_eV": 0.3, "onset_of_direct_absorption_at_10_per_μm_eV": 1.91, "direct_absorption_at_589_nm_per_μm": 20, "efficiency_of_an_ideal_solar_cell_0.5_μm_thick_by_direct_absorption_percent": 22.5}, "structure": {"cell": {"a": 14.681, "b": 3.495, "c": 6.153, "beta": 124.1}, "sites": [["Co", "4i", 0.251, 0, 0.2759], ["S", "4i", 0.1592, 0, 0.4582], ["I", "4i", 0.3774, 0, 0.0892]], "relaxed_in": "r²SCAN+rVV10", "starting_structure": "a guess, made by putting other elements into a structure that a learned potential had relaxed, and scaling its cell"}, "ground_state": {"method": "r²SCAN+rVV10", "program": "dft", "energy_above_hull_meV_per_atom": 113, "magnetic_order": "none"}, "notes_on_the_results": {"notes": ["The shift to HSE06's gap, of 1.01 eV, is probably set by d or f levels. It would then be false for the other transitions, and this spectrum far from the real one.", "Every transition is moved up by 1.01 eV, which makes the least direct gap 1.69 eV, as in HSE06. The band gap in HSE06 is 1.41 eV, and without phonons nothing is absorbed between the two.", "The transition across r²SCAN+rVV10's least direct gap, at a point near k = (0.97, 0.08, −0.5), is weak: its Kane energy 2|p|²/m is 0.12 eV, as a mean over polarisations. The first transition at that point whose mean Kane energy is 1 eV or more lies 2.79 eV higher.", "Some polarisation reaches 1 per μm at 1.69 eV, and at 1.87 eV all of them do, a spread of 0.18 eV. The first polarisation lies perpendicular to the ab plane and the last at 4° from a, 87° apart.", "Up to 9 eV, the mean ε₂, smoothed by 0.1 eV, has peaks of 15 at 2.9 eV, 7.1 at 4.8 eV and 4.8 at 7.8 eV.", "Light of 589 nm lies above the direct gap, so the index there is the real part of a complex one, which we haven't tested and which can change fast with the wavelength. The mean index doesn't rise from 656 nm to 486, where it is 4.43 and 3.82, so it has no Abbe number.", "Sunlight (AM1.5G) offers 32.5 mA/cm² above the band gap of 1.41 eV, of which a film 500 nm thick on a mirror, with no reflection at its front, absorbs 22.2 by direct transitions. With only the radiative loss of a perfect absorber with that gap, a film's efficiency would be 22.5%. That is as uncertain as the absorption near the edge.", "The shift exceeds the gap that it corrects, so the strength of the absorption near the edge is uncertain. Local fields would lower the index and the absorption most for light polarised perpendicular to its layers. In our tests on four layered semiconductors, that index less the one within the layers was 0.2 to 0.6 too high, so a large birefringence may be half the real one, and a small one many times too small or of the wrong sign. If p, d or f levels of I form a band edge, spin–orbit coupling mixes them, which can brighten a weak or forbidden transition, though not one that parity forbids, and can shrink the spread between polarisations.", "Spin–orbit coupling, which is left out, narrows the least direct gap by 0.05 eV, and may move the onsets by as much.", "If this gap lies between the filled and the empty d levels of Co, HSE06 may overstate it, since in pyrite it sets such levels over 1 eV farther apart than GW does (Zhang and Jiang, 2021, Front. Chem. 9, 747972). The onsets would then be too high, and the index too low.", "The remaining notes are on the crystal's structure and ground state.", "At its size, the gap in r²SCAN+rVV10 is typically 20 to 40% too narrow, by our tests, and can be under half the real one."], "on_the_method": {"known_error": "In our test on pyrite, in which so large a shift was set by d levels, this method put the edge of absorption over 1 eV too high."}}, "run_times": {"this_property": ["HSE06 single point with band energies (6 atoms, 135 k-points, bands at 7 k-points): 24 s on 16 vCPUs (Intel Xeon).", "r²SCAN+rVV10 single point with independent-particle optics (6 atoms, 240 k-points, 120-point k-mesh for the optics, 76 bands, k·p interpolation between the k-points): 60 s on 4 vCPUs (Intel Xeon).", "r²SCAN+rVV10 single point with independent-particle optics (6 atoms, 240 k-points, 1 k-point for the optics, 20 empty bands): 41 s on 4 vCPUs (Intel Xeon).", "Together these used 13 vCPU-minutes."]}}